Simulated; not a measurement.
{"formula": "YCoS3", "space_group": "Pnma", "property": "band gap under pressure", "method": {"name": "r²SCAN, from cells of slightly less and more volume with the shape and atoms relaxed, at 0 K", "program": "dft", "known_error": "In our tests of r²SCAN on nine mostly stiff crystals without moments, the gap's dE/d ln V was on average 1.0 eV from the measured one and its dE/dP 7 meV per GPa, though a soft crystal's error per GPa can be many times that."}, "caution": "Some of these results are doubtful; see the notes after them.", "structure": {"cell": {"a": 7.581, "b": 3.602, "c": 12.431}, "sites": [["Y", "4c", 0.0882, 0.25, 0.1729], ["Co", "4c", 0.3322, 0.25, 0.9535], ["S", "4c", 0.1944, 0.25, 0.7899], ["S", "4c", 0.3412, 0.25, 0.5046], ["S", "4c", 0.5017, 0.25, 0.0996]], "relaxed_in": "r²SCAN", "starting_structure": "a guess, made by putting other elements into a known structure and scaling its cell"}, "values": {"gap_slope_with_pressure_meV_per_GPa": null, "gap_slope_with_log_volume_eV": null, "least_direct_gap_slope_with_log_volume_eV": null, "hydrostatic_bulk_modulus_GPa": 96.6}, "ground_state": {"method": "r²SCAN", "program": "dft", "energy_above_hull_meV_per_atom": 69, "band_gap_eV": 0.41, "magnetic_order": "none"}, "notes_on_the_results": {"notes": ["With 2% less and more volume (steps of 0.02 in ln V), and the shape and atoms relaxed, the pressure changes by +2.05 and −1.82 GPa, which is a bulk modulus of 96.6 GPa. Each 1% of volume changes a by 0.68%, b by 0.20% and c by 0.12%.", "The r²SCAN gap changes by −15 meV when squeezed and by +29 meV when stretched. Those make no single slope. The squeezed side alone gives a dE/d ln V of 0.73 eV and the stretched side 1.44, and neither counts as a result.", "The least direct gap changes by +1 meV when squeezed and by +13 meV when stretched. Those make no single slope. The squeezed side alone gives a dE/d ln V of −0.05 eV and the stretched side 0.65, and neither counts as a result.", "The remaining notes are on the crystal's structure and ground state.", "In r²SCAN, a gap as narrow as this crystal's is often half the real one, or less."]}, "run_times": {"this_property": ["r²SCAN relaxation in a fixed cell, 8 runs (20 atoms, 150 k-points): from 20 s (2 steps) to 52 s (3 steps) on 16 vCPUs (Intel Xeon), summing to 4.2 min.", "r²SCAN single point with band energies, 3 runs (20 atoms, 72 k-points, bands at 42 k-points): 12 to 22 s each on 16 vCPUs (Intel Xeon), summing to 53 s.", "Together these used 81 vCPU-minutes."]}}